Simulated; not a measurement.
{"series": "iPr-amd* (iPr-amd is N,N'-diisopropylacetamidinate, C8H17N2), on the clean faces of conductors", "what_changes": "the face", "about": "These values are gathered from the members' own records, and the series may have further members that aren't given here. A pair of members is compared in the methods that have both. The methods disagree on it if two put it in opposite orders, each by more than any stated margin, and it's otherwise too close to tell if one is within that margin. Signs are counted likewise. A percentage is null where the mean size is within the margin. Agreement between methods doesn't show that they're right.", "quantities": [{"quantity": "the energy of 8 CH4(g) + 2 NH3(g) → iPr-amd* + 10.5 H2(g), in eV", "methods_and_checks": ["Plane-wave PAW DFT. rev-vdW-DF2 made the structures and vibrations, from starts that learned potentials proposed, and r²SCAN+rVV10, optB88-vdW and RPBE are single points on those structures. optB88-vdW is close kin to rev-vdW-DF2, so their agreement shows little, and RPBE has no dispersion, so it binds large fragments too weakly. A star marks what is adsorbed. Each fragment is alone in its cell on a clean face, where a film that grows is crowded and rough. Energies are electronic, with no zero-point energy unless they say so. Against 9 binding energies of H, O and small molecules on Ru, Rh and Ir, derived from measurements, the mean absolute error was 0.33 eV (29% of the mean size) in rev-vdW-DF2, 0.49 (43%) in r²SCAN+rVV10, 0.33 (29%) in optB88-vdW and 0.29 (25%) in RPBE. In rev-vdW-DF2, all of them were too strong. RPBE's error is mostly that of NH₃ and two alkanes, which it binds too weakly or not at all. In rev-vdW-DF2, 7 differences between them of over 0.2 eV (0.61 on average) were 25% off, and 100% had the right sign. So rev-vdW-DF2 missed our pass mark (0.2 eV and 25%, with differences under 50% off and 85% right in sign). Trends between faces are barely tested. No measured case had a halogen, a precursor or a large ligand, or was on Mo or a compound."], "members": [{"member": "Co(0001)", "rev-vdW-DF2": 5.38, "r²SCAN+rVV10": 6.0, "optB88-vdW": 5.19, "RPBE": 9.09}, {"member": "CoAl(110)", "rev-vdW-DF2": 5.11, "r²SCAN+rVV10": 5.81, "optB88-vdW": 5.01, "RPBE": 8.96}, {"member": "CoSi(100)", "rev-vdW-DF2": 4.66, "r²SCAN+rVV10": 5.39, "optB88-vdW": 4.46, "RPBE": 7.95}, {"member": "CoSi₂(110)", "rev-vdW-DF2": 5.06, "r²SCAN+rVV10": 5.77, "optB88-vdW": 4.86, "RPBE": 8.41}, {"member": "CoSi₂(111)", "rev-vdW-DF2": 5.25, "r²SCAN+rVV10": 5.83, "optB88-vdW": 5.13, "RPBE": 8.76}, {"member": "Cu(111)", "rev-vdW-DF2": 6.01, "r²SCAN+rVV10": 6.56, "optB88-vdW": 5.78, "RPBE": 9.35}, {"member": "NiAl(100)", "rev-vdW-DF2": 3.96, "r²SCAN+rVV10": 4.7, "optB88-vdW": 3.72, "RPBE": 7.09}, {"member": "NiAl(110)", "rev-vdW-DF2": 5.4, "r²SCAN+rVV10": 6.23, "optB88-vdW": 5.15, "RPBE": 8.68}, {"member": "NiSi(010)", "rev-vdW-DF2": 4.45, "r²SCAN+rVV10": 5.04, "optB88-vdW": 4.27, "RPBE": 7.77}, {"member": "NiSi(111)", "rev-vdW-DF2": 4.59, "r²SCAN+rVV10": 5.24, "optB88-vdW": 4.39, "RPBE": 8.13}, {"member": "NiSi₂(111)", "rev-vdW-DF2": 5.38, "r²SCAN+rVV10": 6.15, "optB88-vdW": 5.15, "RPBE": 8.53}, {"member": "Ni₂Al₃(10-11)", "rev-vdW-DF2": 4.22, "r²SCAN+rVV10": 5.02, "optB88-vdW": 3.99, "RPBE": 7.21}, {"member": "δ-Ni₂Si(100)", "rev-vdW-DF2": 4.97, "r²SCAN+rVV10": 5.69, "optB88-vdW": 4.75, "RPBE": 8.36}, {"member": "η₂-CuAl(001)", "rev-vdW-DF2": 4.52, "r²SCAN+rVV10": 5.31, "optB88-vdW": 4.23, "RPBE": 7.56}, {"member": "θ-CuAl₂(001)", "rev-vdW-DF2": 4.77, "r²SCAN+rVV10": 5.66, "optB88-vdW": 4.51, "RPBE": 7.7}, {"member": "θ-CuAl₂(101)", "rev-vdW-DF2": 5.11, "r²SCAN+rVV10": 5.88, "optB88-vdW": 4.89, "RPBE": 8.27}], "agreement": {"margin": 0.05, "all methods but RPBE": {"on_each_member's_sign": {"agree": 16, "disagree": 0}, "on_each_pair's_order": {"agree": 105, "disagree": 2, "too_close_to_tell": 13}}, "all methods": {"on_each_member's_sign": {"agree": 16, "disagree": 0}, "on_each_pair's_order": {"agree": 98, "disagree": 16, "too_close_to_tell": 6}}, "r²SCAN+rVV10 against rev-vdW-DF2": {"on_each_member's_sign": {"agree": 16, "disagree": 0}, "on_each_pair's_order": {"agree": 109, "disagree": 1, "too_close_to_tell": 10}, "mean_difference": 0.715, "mean_absolute_difference_as_percent_of_the_mean_size": 14.5, "mean_absolute_difference_in_changes_between_members_as_percent_of_their_mean_size": 18.7}, "optB88-vdW against rev-vdW-DF2": {"on_each_member's_sign": {"agree": 16, "disagree": 0}, "on_each_pair's_order": {"agree": 110, "disagree": 0, "too_close_to_tell": 10}, "mean_difference": -0.21, "mean_absolute_difference_as_percent_of_the_mean_size": 4.3, "mean_absolute_difference_in_changes_between_members_as_percent_of_their_mean_size": 8.8}, "RPBE against rev-vdW-DF2": {"on_each_member's_sign": {"agree": 16, "disagree": 0}, "on_each_pair's_order": {"agree": 102, "disagree": 11, "too_close_to_tell": 7}, "mean_difference": 3.31, "mean_absolute_difference_as_percent_of_the_mean_size": 67.2, "mean_absolute_difference_in_changes_between_members_as_percent_of_their_mean_size": 48.5}}}]}